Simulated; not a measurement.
{"property": "binding energies and charge levels of a defect pair", "host": "monoclinic HfO₂", "formula": "HfO2", "space_group": "P2_1/c", "defect": "La on a site of Hf next to Mg on a site of Hf", "symbol": "La_Hf–Mg_Hf", "method": "The defects' values and the gaps are calculated by DFT, and not measured. The main ones are the hybrid HSE06's, with PBE0's and r²SCAN's beside them where those were obtained. The program is the DFT code, a plane-wave PAW code, at 420 eV, with one mean-value k-point in each supercell. In every functional the cell is held at r²SCAN's lattice, and the host's sites and the distances between them are r²SCAN's. At each charge r²SCAN relaxed many starts in the small cell (sites, bonds made or broken, spins and random moves), and the best of those in the main cell. HSE06 then relaxed the best few at the charges that might be stable, with further starts where a carrier might settle on one atom. PBE0, whose gap is wider, relaxed HSE06's lowest states again. Charged cells have Kumagai and Oba's correction (Phys. Rev. B 89, 195205), by our own code, with the static permittivity. Band edges are the perfect crystal's in the same functional, a hybrid's from a coarse mesh plus r²SCAN's change to a fine one, and they aren't shifted to the measured gap. As a check of the size, r²SCAN's lowest structures were relaxed again in the large cell. There is no spin–orbit coupling, dispersion term or vibrational energy. Each run's spin is collinear and fixed. Open shells with no net spin were tried only on dangling bonds in a covalent crystal, or where some moments had turned over by themselves. Holes on separate anions were mostly tried only with parallel spins, so their net spin is undecided.", "known_error": "Against 60 measured levels of pairs, most of them in Si and none a deep one in an oxide, this method's HSE06 missed by 0.09 eV on average and by at most 0.42, so close levels or spins may be in the wrong order, and 14 of the 60 came out metastable or at or beyond a band's edge. Against 18 measured binding energies HSE06 missed by 0.21 eV on average and by at most 0.74, nearly always binding too strongly. Other functionals' values weren't checked against measurements. Levels in wide-gap oxides and nitrides are probably less sure, since they move with the share of exact exchange. The large cell moved about 95% of r²SCAN's levels and bindings by 0.09 eV or less, though it tends to move a layered host's further. Searching 61 defects again, with three times the random moves, found a lower state in HSE06 for 5 of them, by 0.2 to 0.5 eV, and at 7 of 183 stable charges.", "definitions": "The two parts are nearest neighbours of their kinds of site, and an interstitial lies beside its partner or on an atom beside it. A binding energy is the separate parts' energy less the pair's, so it's positive where they attract. At a fixed charge the parts share it in the cheapest way that their counted states allow, which may leave a hole (h⁺) or an electron (e⁻) to the crystal. At a given Fermi level each has its own stable charge, and electrons come and go at that level. A neutral defect is the lowest of its neutral state and its charged ones with their carriers given to the crystal, at the band's edge or self-trapped. Each charge has the lowest sites, shape and spin that were found for it, so a level may join states on unlike sites. Levels are thermodynamic. Stable charges, structures and unlabelled values are HSE06's. A level at or just beyond an edge is of a localised state, and may lie inside the real gap, above all where HSE06's is too narrow. Another functional's values are for the same charges, from its own valence band, and may lie outside its own gap. They're left out where no such state was obtained in it, or its lowest isn't counted. A state isn't counted if a carrier has over 30% of its weight spread on the far half of the atoms, so shallow, hydrogen-like levels are missing, and such a donor or acceptor shows as charged across the gap. Nor is one in which the host breaks down at an extreme charge, by joining its anions with more holes than the parts bring or by further atoms leaving their sites, though most that have a milder charge's shape do count, as do most pairs with v_O at +2. Such states weren't searched in full. A state's energy is its cell's less the perfect cell's, with its electrons exchanged at the valence band's top and no reservoir for its atoms. Its nearest atoms are in Å from its middle. An atom's moment is the spin in its share of the cell, which can be a neighbour's dangling bond's. A small v is a vacancy.", "notes_with_values_in_HSE06_unless_they_name_another_method": ["Some of these results are doubtful; see the notes after them."], "band_gap_eV": {"HSE06": 5.69, "PBE0": 6.45, "r2SCAN": 4.59}, "binding_energies": {"at_fixed_charge": [{"reaction": "La_Hf(+1) + Mg_Hf(+1) → La_Hf–Mg_Hf(+2)", "binding_eV": {"HSE06": 0.53, "PBE0": 0.48}}, {"reaction": "La_Hf(0) + Mg_Hf(0) → La_Hf–Mg_Hf(0)", "binding_eV": {"HSE06": 1.11, "PBE0": 1.12, "r2SCAN": 1.13, "r2SCAN_in_the_large_cell": 1.11}}, {"reaction": "La_Hf(-1) + Mg_Hf(0) → La_Hf–Mg_Hf(-1)", "binding_eV": {"HSE06": 0.97, "PBE0": 0.98, "r2SCAN": 1.08, "r2SCAN_in_the_large_cell": 1.09}}, {"reaction": "La_Hf(-1) + Mg_Hf(-2) → La_Hf–Mg_Hf(-3)", "binding_eV": {"HSE06": -0.14, "PBE0": -0.14, "r2SCAN": -0.12, "r2SCAN_in_the_large_cell": -0.17}}], "by_fermi_level_in_HSE06": [{"fermi_level": "the host's own trapped hole's", "reaction": "La_Hf(+2) + Mg_Hf(+2) + 2 e⁻ → La_Hf–Mg_Hf(+2)", "doubt": "Undecided, since in HSE06 it would move by -0.5 eV with the rearranged states that aren't counted.", "binding_eV": {"HSE06": 0.38}}, {"fermi_level": "mid-gap", "reaction": "La_Hf(-1) + Mg_Hf(-2) → La_Hf–Mg_Hf(-3)", "binding_eV": {"HSE06": -0.14}}, {"fermi_level": "the conduction band's bottom", "reaction": "La_Hf(-1) + Mg_Hf(-2) → La_Hf–Mg_Hf(-3)", "binding_eV": {"HSE06": -0.14}}], "between_neutral_defects_in_HSE06": {"binding_eV": {"HSE06": 1.11}, "with_their_carriers_in_the_crystal": []}, "further_apart_in_r2SCAN": {"charge": -3, "about": "Some pairings beyond nearest neighbours, on the nearest pair's kinds of site, each relaxed once at its spin, with no search. A negative energy means that it's bound more strongly.", "pairings": [{"sites_apart_Å": 4.54, "energy_above_the_nearest_pair_eV": {"r2SCAN": 0.09}}]}}, "stable_charges_in_HSE06": [2, 0, -1, -3], "charge_transition_levels": [{"transition": "(+2/0)", "above_valence_band_eV": {"HSE06": 0.19, "PBE0": 0.54}, "below_conduction_band_in_HSE06_eV": 5.5}, {"transition": "(0/-1)", "above_valence_band_eV": {"HSE06": 0.88, "PBE0": 1.26, "r2SCAN": 0.2, "r2SCAN_in_the_large_cell": 0.19}, "below_conduction_band_in_HSE06_eV": 4.81}, {"transition": "(-1/-3)", "above_valence_band_eV": {"HSE06": 1.88, "PBE0": 2.26, "r2SCAN": 1.08, "r2SCAN_in_the_large_cell": 1.11}, "below_conduction_band_in_HSE06_eV": 3.81}], "levels_of_metastable_charges_between": [{"transition": "(+2/+1)", "above_valence_band_eV": {"HSE06": 0.45}, "below_conduction_band_in_HSE06_eV": 5.24}, {"transition": "(-1/-2)", "above_valence_band_eV": {"HSE06": 1.92, "r2SCAN": 0.97}, "below_conduction_band_in_HSE06_eV": 3.76}, {"transition": "(-2/-3)", "above_valence_band_eV": {"HSE06": 1.83, "r2SCAN": 1.19}, "below_conduction_band_in_HSE06_eV": 3.86}], "parts_alone": {"La_Hf": {"stable_charges_in_HSE06": [2, 1, 0, -1], "charge_transition_levels": [{"transition": "(+2/+1)", "above_valence_band_eV": {"HSE06": 0.21, "PBE0": 0.59}, "below_conduction_band_in_HSE06_eV": 5.48}, {"transition": "(+1/0)", "above_valence_band_eV": {"HSE06": 0.35, "PBE0": 0.73}, "below_conduction_band_in_HSE06_eV": 5.34}, {"transition": "(0/-1)", "above_valence_band_eV": {"HSE06": 0.74, "PBE0": 1.12, "r2SCAN": 0.15, "r2SCAN_in_the_large_cell": 0.17}, "below_conduction_band_in_HSE06_eV": 4.95}]}, "Mg_Hf": {"stable_charges_in_HSE06": [2, 1, 0, -2], "charge_transition_levels": [{"transition": "(+2/+1)", "above_valence_band_eV": {"HSE06": 0.16, "PBE0": 0.54}, "below_conduction_band_in_HSE06_eV": 5.53}, {"transition": "(+1/0)", "above_valence_band_eV": {"HSE06": 0.61, "PBE0": 0.99}, "below_conduction_band_in_HSE06_eV": 5.08}, {"transition": "(0/-2)", "above_valence_band_eV": {"HSE06": 1.32, "PBE0": 1.7, "r2SCAN": 0.48, "r2SCAN_in_the_large_cell": 0.48}, "below_conduction_band_in_HSE06_eV": 4.37}], "levels_of_metastable_charges_between": [{"transition": "(0/-1)", "above_valence_band_eV": {"HSE06": 1.61, "PBE0": 1.99, "r2SCAN": 0.58, "r2SCAN_in_the_large_cell": 0.6}, "below_conduction_band_in_HSE06_eV": 4.08}, {"transition": "(-1/-2)", "above_valence_band_eV": {"HSE06": 1.03, "PBE0": 1.42, "r2SCAN": 0.37, "r2SCAN_in_the_large_cell": 0.36}, "below_conduction_band_in_HSE06_eV": 4.66}]}}, "states": [{"method": "HSE06", "charge": 2, "stable_for_fermi_levels_eV": [0.0, 0.19], "net_spin_μB": 1, "structure": "One La lies on a 7-fold site of Hf, with 7 O at 2.28 to 2.56 Å. One Mg lies 0.55 Å from a 7-fold site of Hf, with 7 O at 1.96 to 2.32 Å. Those two atoms are 3.52 Å apart. Of the host's other atoms, these have drawn together: O–O from 2.57 to 1.31 Å. Of the host's other atoms, these have drawn apart: Hf–O from 2.04 to 2.99 Å. Its largest moments, in μB, are 0.86 on O, 0.51 on O, -0.49 on O, -0.44 on O and 0.41 on O. With opposed moments it may be a broken-symmetry stand-in, in which case the true spin state and the gaps to other spins may differ.", "energy_eV": {"HSE06": 23275.163}, "of_which_Kumagai_Oba_correction_eV": -0.022, "nearest_atoms": ["La 0.09 -1.13 1.35", "Mg -0.09 1.13 -1.35", "O -0.30 2.61 -2.62", "O -1.26 -0.01 -0.23", "O -0.76 0.00 -2.89", "O 1.76 1.65 -0.59", "O -0.72 2.68 0.05", "O 1.36 0.87 0.38", "O -0.78 -2.67 -0.09", "O 1.54 -0.48 -1.77", "O 0.87 -0.29 3.39", "O 2.20 -2.08 1.80", "O -1.15 -2.68 2.67", "O -1.61 0.11 2.51", "O 4.04 -2.54 2.69"], "next_state_found": {"method": "HSE06", "higher_by_eV": {"HSE06": 0.03}, "net_spin_μB": 3, "structure": "One La lies on a 7-fold site of Hf, with 7 O at 2.28 to 2.59 Å. One Mg lies 0.56 Å from a 7-fold site of Hf, with 7 O at 1.96 to 2.38 Å. Those two atoms are 3.51 Å apart. Of the host's other atoms, these have drawn together: O–O from 2.57 to 1.31 Å. Of the host's other atoms, these have drawn apart: Hf–O from 2.04 to 2.94 Å. Its largest moments, in μB, are 0.86 on O, 0.52 on O, 0.51 on O, 0.47 on O and 0.41 on O."}}, {"method": "HSE06", "charge": 1, "stable_for_fermi_levels_eV": null, "net_spin_μB": 2, "structure": "One La lies on a 7-fold site of Hf, with 7 O at 2.27 to 2.55 Å. One Mg lies 0.47 Å from a 7-fold site of Hf, with 7 O at 1.99 to 2.40 Å. Those two atoms are 3.49 Å apart. Of the host's other atoms, these have drawn together: O–O from 2.57 to 1.31 Å. Of the host's other atoms, these have drawn apart: Hf–O from 2.04 to 2.95 Å. Its largest moments, in μB, are 0.52 on O, 0.52 on O, 0.41 on O and 0.41 on O.", "energy_eV": {"HSE06": 23275.612}, "of_which_Kumagai_Oba_correction_eV": -0.073}, {"method": "HSE06", "charge": 0, "stable_for_fermi_levels_eV": [0.19, 0.88], "net_spin_μB": 1, "structure": "One O lies between the sites, with 1 O at 1.30 Å, 1 Mg at 2.07 Å and 1 La at 2.83 Å. One La lies on a 7-fold site of Hf, with 7 O at 2.20 to 2.83 Å. One Mg lies 0.42 Å from a 7-fold site of Hf, with 7 O at 2.02 to 2.39 Å. A 3-fold site of O is empty, 1.28 Å from the O, 1.99 Å from the La and 2.36 Å from the Mg. Its largest moments, in μB, are 0.52 on O and 0.39 on O.", "energy_eV": {"HSE06": 23275.534}, "of_which_Kumagai_Oba_correction_eV": 0, "nearest_atoms": ["O -0.17 0.91 0.34", "La -1.37 -1.66 0.25", "Mg 1.84 0.86 -0.18", "O -0.02 2.18 0.56", "O 3.10 2.10 -1.16", "O 2.56 -0.64 -1.34", "O 2.18 -0.54 1.32", "O 2.51 2.05 1.50", "O 0.57 -2.64 0.58", "O 0.67 1.58 -1.96", "O -2.23 -3.20 -1.24", "Hf -1.05 0.67 -2.47", "O -0.62 -0.91 2.33", "O -2.52 -0.43 -1.44", "O -2.63 -3.24 1.52", "O -3.11 -0.42 1.36", "O 0.09 -0.98 -2.89", "O -2.12 2.14 -1.16", "O -2.56 2.06 1.49", "O -0.19 1.68 3.22"], "next_state_found": {"method": "HSE06", "higher_by_eV": {"HSE06": 0.03}, "net_spin_μB": 1, "structure": "One O lies between the sites, with 1 O at 1.31 Å, 2 Hf at 2.40 to 2.47 Å and 1 La at 2.62 Å. One La lies on a 7-fold site of Hf, with 9 O at 2.21 to 3.15 Å. One Mg lies 0.38 Å from a 7-fold site of Hf, with 6 O at 1.94 to 2.18 Å. A 3-fold site of O is empty, 1.52 Å from the O, 1.81 Å from the La and 2.44 Å from the Mg. Its largest moments, in μB, are 0.47 on O and 0.42 on O."}}, {"method": "HSE06", "charge": -1, "stable_for_fermi_levels_eV": [0.88, 1.88], "net_spin_μB": 0, "structure": "One O lies between the sites, with 1 O at 1.46 Å, 1 Mg at 2.00 Å, 2 Hf at 2.13 to 2.80 Å and 1 La at 2.74 Å. One La lies 0.42 Å from a 7-fold site of Hf, with 8 O at 2.21 to 3.05 Å. One Mg lies 0.41 Å from a 7-fold site of Hf, with 6 O at 1.97 to 2.35 Å. A 3-fold site of O is empty, 1.08 Å from the O, 1.68 Å from the La and 2.38 Å from the Mg.", "energy_eV": {"HSE06": 23276.412}, "of_which_Kumagai_Oba_correction_eV": 0.268, "nearest_atoms": ["O 0.81 0.04 0.55", "La -1.60 1.16 -0.13", "Mg 0.98 -1.52 -0.68", "O 2.08 0.00 1.26", "O -0.86 -2.22 -0.71", "O 2.12 -2.81 -1.69", "O 0.08 -0.35 -2.17", "Hf 0.58 1.05 2.42", "O 1.69 -2.65 0.99", "O -0.69 3.07 -0.76", "O -2.73 -0.21 -1.56", "O 2.63 -0.06 -1.49", "O -1.08 2.04 2.01", "O -3.06 -0.27 1.21", "O -3.04 2.46 -1.72", "O -3.48 2.52 1.01", "O 1.61 2.56 1.00", "O -0.63 -0.53 2.88", "Hf 3.17 1.42 -0.08"], "next_state_found": {"method": "HSE06", "higher_by_eV": {"HSE06": 0.21}, "net_spin_μB": 0, "structure": "One O lies between the sites, with 1 O at 1.45 Å, 1 Mg at 2.10 Å, 1 Hf at 2.28 Å and 1 La at 2.47 Å. One La lies on a 7-fold site of Hf, with 7 O at 2.24 to 2.47 Å. One Mg lies on a 7-fold site of Hf, with 7 O at 2.03 to 2.40 Å. A 3-fold site of O is empty, 1.57 Å from the O, 1.85 Å from the La and 2.29 Å from the Mg."}}, {"method": "HSE06", "charge": -2, "stable_for_fermi_levels_eV": null, "net_spin_μB": 1, "structure": "One La lies 0.33 Å from a 7-fold site of Hf, with 7 O at 2.23 to 2.53 Å. One Mg lies on a 7-fold site of Hf, with 6 O at 2.00 to 2.29 Å. Those two atoms are 3.75 Å apart. Its largest moments, in μB, are 0.53 on O and 0.42 on O.", "energy_eV": {"HSE06": 23278.335}, "of_which_Kumagai_Oba_correction_eV": 0.738}, {"method": "HSE06", "charge": -3, "stable_for_fermi_levels_eV": [1.88, 5.69], "net_spin_μB": 0, "structure": "One La lies on a 7-fold site of Hf, with 7 O at 2.21 to 2.51 Å. One Mg lies on a 7-fold site of Hf, with 6 O at 1.98 to 2.28 Å. Those two atoms are 3.74 Å apart.", "energy_eV": {"HSE06": 23280.164}, "of_which_Kumagai_Oba_correction_eV": 1.399, "nearest_atoms": ["La -1.34 1.28 0.23", "Mg 1.34 -1.28 -0.23", "O 0.60 0.31 0.68", "O -0.43 -2.23 -0.43", "O 0.57 -0.45 -2.05", "O 2.07 -2.60 1.32", "O 2.50 -2.74 -1.34", "O -0.32 3.19 -0.44", "O 3.00 -0.02 -1.14", "O -2.32 -0.18 -1.27", "O -0.68 2.11 2.36", "O -2.73 -0.24 1.55", "O -2.70 2.55 -1.45", "O -3.15 2.61 1.36", "O 2.82 0.03 1.73"], "next_state_found": {"method": "HSE06", "higher_by_eV": {"HSE06": 0.1}, "net_spin_μB": 0, "structure": "One La lies on a 7-fold site of Hf, with 7 O at 2.24 to 2.46 Å. One Mg lies on a 7-fold site of Hf, with 7 O at 2.03 to 2.62 Å. Those two atoms are 3.96 Å apart."}}], "search": {"charges_tried": [-5, -4, -3, -2, -1, 0, 1, 2], "r2SCAN_relaxations_in_the_small_cell": 470, "r2SCAN_relaxations_in_the_main_cell": 51, "HSE06_relaxations": 52}, "host_crystal": {"lattice": "relaxed in r²SCAN", "primitive_cell_Å": ["5.1140 0.0000 -0.0063", "0.0000 5.1815 0.0000", "-0.8642 0.0000 5.2243"], "atoms_Å": ["Hf 0.8923 0.2168 1.5230", "Hf 3.3574 4.9648 3.6950", "Hf 3.7896 2.8075 1.0828", "Hf 0.4602 2.3740 4.1351", "O -0.1845 3.8465 2.7241", "O 4.4343 1.3350 2.4938", "O 4.0022 1.2557 5.1060", "O 0.2476 3.9258 0.1120", "O 1.6318 0.8613 3.4243", "O 2.6180 4.3202 1.7937", "O 2.1859 3.4521 4.4058", "O 2.0639 1.7294 0.8121"], "static_permittivity_in_r2SCAN_xx_yy_zz": [19.8, 18.3, 15.0], "supercells": {"small": {"atoms": 96, "nearest_image_Å": 10.6}, "main": {"atoms": 144, "nearest_image_Å": 12.4, "matrix": [[-1, 2, -1], [1, 2, 1], [2, -1, -1]], "k_point": [0.23, -0.23, -0.208]}, "large": {"atoms": 288, "nearest_image_Å": 15.9}}}, "notes_on_the_results": {"notes_with_values_in_HSE06_unless_they_name_another_method": ["La_Hf–Mg_Hf(+2) has another spin within 0.1 eV, so its spin is undecided.", "La_Hf–Mg_Hf(+2) has more bonds between the host's anions than at -3, so its further holes may be held by the rearranged host as much as by the defect.", "La_Hf–Mg_Hf(0) has more of the host's atoms off their sites than at -3, so its further carriers may be held by the rearranged host as much as by the defect.", "La_Hf–Mg_Hf(-1) has more of the host's atoms off their sites than at -3, so its further carriers may be held by the rearranged host as much as by the defect.", "La_Hf–Mg_Hf(+1) has a state in which atoms of the host have joined or left their sites to take the further holes, which isn't counted. It would lie under the less positive charges for a Fermi level below 0.60 eV.", "La_Hf–Mg_Hf(+2) has a state in which atoms of the host have joined or left their sites to take the further holes, which isn't counted. It would lie under the less positive charges for a Fermi level below 0.63 eV. The state that is given lies 0.90 eV above it.", "La_Hf(+1) has a state in which atoms of the host have joined or left their sites to take the further holes, which isn't counted. It would lie under the less positive charges for a Fermi level below 0.79 eV. The state that is given lies 0.49 eV above it.", "La_Hf(+2) has a state in which atoms of the host have joined or left their sites to take the further holes, which isn't counted. It would lie under the less positive charges for a Fermi level below 0.55 eV. The state that is given lies 0.54 eV above it.", "Mg_Hf(+2) has more bonds between the host's anions than at -2, so its further holes may be held by the rearranged host as much as by the defect.", "Mg_Hf(+1) has more bonds between the host's anions than at -2, so its further holes may be held by the rearranged host as much as by the defect.", "Mg_Hf(+1) has a state in which atoms of the host have joined or left their sites to take the further holes, which isn't counted. It would lie under the less positive charges for a Fermi level below 0.79 eV. The state that is given lies 0.19 eV above it.", "Mg_Hf(+2) has a state in which atoms of the host have joined or left their sites to take the further holes, which isn't counted. It would lie under the less positive charges for a Fermi level below 0.81 eV. The state that is given lies 0.86 eV above it.", "In HSE06 the host traps a hole by itself, 0.10 eV from the band's edge, so a further one that a defect holds no more than 0.05 eV deeper isn't counted."]}, "run_times": ["search of many r²SCAN relaxations, four at a time, in the small cell, 11 runs (96 atoms): 1,734 to 5,068 s each on 16 vCPUs (AMD EPYC).", "r²SCAN relaxation, in the main cell, 53 runs: 77 to 458 s each on 8 vCPUs (AMD EPYC, Intel Xeon).", "HSE06 band edges, in the primitive cell (12 atoms): 17 s on 32 vCPUs (AMD EPYC).", "r²SCAN band edges, in the primitive cell, 2 runs (12 atoms): 8 to 42 s each on 32 vCPUs (AMD EPYC).", "HSE06 relaxation, in the main cell, 53 runs: 7 to 41 s each on one H100.", "r²SCAN relaxation, in the large cell: 94 s on 32 vCPUs (AMD EPYC).", "r²SCAN relaxation, in the large cell, 4 runs: 7 to 33 s each on one H100.", "PBE0 relaxation, in the main cell, 5 runs: 6 to 22 s each on one H100.", "PBE0 band edges, in the primitive cell (12 atoms): 15 s on 32 vCPUs (AMD EPYC)."]}